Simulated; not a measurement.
{"formula": "K2Co(CO3)2·4H2O", "space_group": "P2_1/c", "property": "lattice thermal conductivity", "of": {"temperature_K": 600}, "method": {"name": "the phonons' Boltzmann equation with three-phonon, four-phonon and isotope scattering but none by spins, and wave-like tunnelling between branches, on forces from r²SCAN+U+rVV10", "program": "The DFT code, phono3py 4.13 and FourPhonon 1.3, with our own scripts for the force constants", "known_error": "In our tests near 300 K, some in PBEsol, crystals that were too anharmonic for this method or had imaginary modes came out at 0.3 to 4 times the measured value."}, "notes": ["The forces are those of the ferromagnetic state that was calculated, at 0 K. Heat that the spins carry is left out, and so is their scattering of phonons. That scattering would lower the lattice's part, above all where the spins are disordered. In our test at 300 K, MnF₂, MnO and MnTe, and NiO and Fe₂O₃ with a U, came out at 0.7 to 1.4 times their measured conductivities, but Cr₂O₃ at 3.4 times.", "An element's sites are numbered in the order in which the structure lists them.", "Wavevectors q are in the reciprocal axes of the conventional cell.", "The remaining notes are on the crystal's structure and ground state.", "In our tests on oxides, the gap in r²SCAN with a U missed measured ones by 0.5 eV on average, and was about as often too wide as too narrow.", "r²SCAN+U+rVV10 can choose the wrong magnetic order, or give one to a crystal that really has none."], "caution": "Some of these results are doubtful; see the notes after them.", "structure": {"cell": {"a": 6.674, "b": 6.151, "c": 12.075, "beta": 112.79}, "sites": [["K", "4e", 0.228, 0.1384, 0.3159], ["Co", "2a", 0, 0, 0], ["H", "4e", 0.1968, 0.6582, 0.3625], ["H", "4e", 0.2104, 0.6956, 0.9773], ["H", "4e", 0.3112, 0.1829, 0.574], ["H", "4e", 0.4315, 0.094, 0.1087], ["C", "4e", 0.2593, 0.6436, 0.1759], ["O", "4e", 0.1084, 0.727, 0.4033], ["O", "4e", 0.1235, 0.6975, 0.6508], ["O", "4e", 0.3009, 0.1619, 0.0487], ["O", "4e", 0.3169, 0.5484, 0.2782], ["O", "4e", 0.337, 0.5781, 0.0988]], "relaxed_in": "r²SCAN+U+rVV10 (U = 2.3 eV on Co)", "starting_structure": "a measured one from the Crystallography Open Database"}, "values": {"conductivity_W_per_m_K": null}, "ground_state": {"method": "r²SCAN+U+rVV10", "program": "dft", "energy_above_hull_meV_per_atom": 0, "magnetic_order": "ferromagnetic", "kind_of_order_is_decided_in_this_method": false}, "notes_on_the_results": {"notes": ["Those differ slightly, which adds to the error of any difference between the runs, and can by itself fail a check.", "The conductivity isn't settled, since the calculation gives its phonons a mean width of 22.3% of their frequencies, counting none as over 100%, which is too wide for the method, whose limit is 8%. That width may be the method's error, since the crystal has stiff bonds, with phonons up to 3406 cm⁻¹, and where such bonds swing, as in a molecular ion, this method can overstate four-phonon scattering. Without four-phonon scattering, whose calculated rates are unsure once they are so high, the mean width would be 7.1%. The fitted force constants give no imaginary phonon.", "The solution itself came to 1.42 W/(m K), as a mean over directions. That and the figures below may be far off, and count as no values. In our tests, crystals that were too anharmonic mostly came out at 0.4 to 0.9 times their measured conductivities, but CuI at 4 times. The force constants were fitted to the forces in 70 randomly displaced supercells, with Born charges found by perturbation theory with PBEsol+U, on the crystal as relaxed in that, with a U of 3.32 eV on Co.", "By direction, the solution came to 1.18 W/(m K) along a, 1.47 along b and 1.56 along c, and its principal values are 1.18, 1.47 and 1.63. The lowest lies 1° from a.", "The heat capacity is 2.98 MJ/(m³ K). In displacements as large as classical thermal motion's, the cubic forces are 24% of the harmonic ones. The strongest bonds set that figure, which says little of a loosely held atom. Over all the modes, most of which carry little heat, the phonons' widths are on average 22.3% of their frequencies, and would be 7.1% without four-phonon scattering. Four-phonon collisions make 50% of the scattering of those that carry the heat.", "Half of the heat is carried by phonons below 47 cm⁻¹, and nine tenths below 190, in a spectrum that reaches 3406 and whose widest gap runs from 1677 to 2854. Half is carried by free paths of over 1.6 nm, in modes that hold 0.83% of the heat capacity. Half is carried by phonons that are faster than 1.9 km/s, and half by those that live longer than 0.75 ps. These medians follow whichever modes still carry the heat, so more scattering can raise them.", "By frequency, in steps of 50 cm⁻¹ from zero, the shares of the heat are 53, 23, 9, 5, 3 and 2%, with 5% above 300. By branch, counted from the lowest at each wavevector, the first 6 carry 22, 24, 13, 6, 5 and 2%, and the other 132 together 29%.", "These are the 8 modes with the largest shares of the heat on this mesh of 105 wavevectors, each with its number of equivalent wavevectors, its frequency, speed and lifetime, and their joint share: branch 1 at q = (1/5, 0, −1/3), ×2, 24 cm⁻¹, 2.8 km/s, 2.6 ps, 4.1%; branch 2 at q = (0, 0, 1/3), ×2, 25 cm⁻¹, 2.8 km/s, 2.6 ps, 3.8%; branch 1 at q = (0, 0, 1/3), ×2, 24 cm⁻¹, 2.4 km/s, 3.0 ps, 3.2%; branch 2 at q = (0, 1/7, 0), ×2, 20 cm⁻¹, 2.4 km/s, 4.0 ps, 3.1%; branch 2 at q = (1/5, 0, 0), ×2, 21 cm⁻¹, 1.9 km/s, 4.4 ps, 3.1%; branch 3 at q = (0, 1/7, 0), ×2, 37 cm⁻¹, 4.3 km/s, 1.1 ps, 2.9%; branch 1 at q = (0, 1/7, 0), ×2, 16 cm⁻¹, 2.0 km/s, 4.8 ps, 2.6%; branch 4 at q = (1/5, 1/7, 0), ×4, 59 cm⁻¹, 3.3 km/s, 0.76 ps, 2.5%. The modes nearest Γ also stand for the longer waves that the mesh misses, so their shares, and those of the lowest frequencies, depend on the mesh. The four-phonon rates are sampled at random, so the lifetime and share of a mode that is scattered mostly that way can be far off.", "It would be 17% higher without four-phonon scattering, the same with one isotope of each element, and the same by relaxation times, which treat every collision as resisting the flow. Tunnelling between modes gives 87% of it, or 1.2 W/(m K), which is left out of the shares of the heat above. Our own correction for the longest sound waves, which phono3py's mesh samples poorly, gives 2% of the conductivity. In grains of 100 nm, whose walls scatter every phonon, it is 1.42 W/(m K), or 100% as much. That includes 1.2 W/(m K) of tunnelling, which was calculated again with the walls' scattering added to the modes' widths. Of the heat in those grains, tunnelling aside, half is carried below 49 cm⁻¹ and nine tenths below 198, and the lowest three branches carry 57%. With tunnelling, the conductivity within such a grain is 1.17 W/(m K) along a, 1.46 along b and 1.55 along c. Tunnelling isn't calculated again for the mean values without four-phonon scattering and with one isotope of each element, but is held at 1.2 W/(m K).", "By the fitted force constants, the lowest optical mode at Γ is 55 cm⁻¹, with 41% of its kinetic energy on O (16% on O3), 30% on K and 25% on Co; and the lowest mode of the waves that double the cell, at q = (1/2, 0, 0), is 22 cm⁻¹, moving the atoms mostly along c, with 49% of its kinetic energy on O (11% on O4 and 10% on O1), 24% on K and 18% on Co. Under 40 cm⁻¹ the fit can be off by tens of cm⁻¹, and can hide a weak instability. A mode can be low because its atoms are heavy, so these shares needn't show which atom is held most loosely.", "At 600 K its phonons are strongly damped. Heat then also shifts their frequencies, which is left out, and can change the value by a third or more. The widths and the four-phonon share may be too high, and the conductivity too low, since the crystal has stiff bonds, with phonons up to 3406 cm⁻¹, and where such bonds swing, as in a molecular ion, this method can overstate four-phonon scattering. Hydrogen's zero-point motion is large, and its effect on the force constants is left out. In our test, r²SCAN gave LiH 1.5 times its measured conductivity, and NaH 3 times a pressed pellet's.", "In its harmonic spectrum, by frozen waves, a mode at Γ or on the zone's boundary is too soft, beside the calculation's noise, to be sure of its frequency or that it's real.", "The remaining notes are on the crystal's structure and ground state.", "The magnetic order is undecided, since the lowest states are too close to rank with confidence."]}, "run_times": {"this_property": ["Drawing of randomly displaced supercells: 7 s on 4 vCPUs (AMD EPYC).", "r²SCAN+U+rVV10 single point, 73 runs (spin-polarised): from 20 s (138 atoms, 2 k-points) to 13 min (230 atoms, 1 k-point) on 16 vCPUs, summing to 2.3 h.", "r²SCAN+U+rVV10 single point (230 atoms, 1 k-point, spin-polarised): 22 min on 16 vCPUs (Intel Xeon).", "PBEsol+U single point, 3 runs (46 atoms, spin-polarised): from 9 s (24 k-points) to 66 s (90 k-points) on 16 vCPUs, summing to 84 s.", "PBEsol+U search for the lowest filling of the orbitals (46 atoms, 9 k-points, spin-polarised, light settings): 4.0 min on 4 vCPUs (Intel Xeon).", "PBEsol+U relaxation (46 atoms, 24 k-points, spin-polarised, 9 steps): 45 s on 16 vCPUs (Intel Xeon).", "PBEsol+U single point with band energies, 2 runs (46 atoms, 90 k-points, spin-polarised): 38 s (bands at 30 k-points) and 66 s (bands at 77 k-points) on 16 vCPUs (Intel Xeon).", "PBEsol+U DFPT permittivity and Born charges with their ground state (46 atoms, 24 k-points, further k-points of its own for the field's response, spin-polarised): 4.1 min on 16 vCPUs (AMD EPYC).", "phono3py and FourPhonon, phonon Boltzmann transport with three-phonon scattering and randomly sampled four-phonon processes, after a fit of force constants to given forces (46 atoms, 105 three-phonon q-points): 22 min on 16 vCPUs (AMD EPYC).", "Together these used 50 vCPU-hours."]}}